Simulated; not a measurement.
{"formula": "Sc2PdAl3", "space_group": "P6_3/mmc", "property": "orbital make-up of the electronic states", "method": {"name": "r²SCAN, with Löwdin's projections of the states", "program": "our DFT code", "known_error": "In our tests on 61 crystals, our DFT code and VASP agreed within 0.05 eV on a centre and 1 point on a share nine times in ten, but another choice of orbitals often changes a share by 10 to 60% of itself, and typically moves a centre by 0.1 eV, or by 0.3 for an early metal's d and 0.7 for a metal's p."}, "notes": ["Our DFT code projects the states on free atoms' orbitals, made orthogonal by Löwdin's method, and our own script averages over energy, so counts and shares are approximate.", "A shell's centre is the mean energy of the middle 80% of its filled states, over all its element's atoms, and its marks are the means around their 10% and 90% points. Its count includes its share of the bonds, so a formally empty shell has one too.", "Energies are from the Fermi level, and states are counted down to −12 eV, or −17 for Sc 3d and Al 3p. A shell may have gaps between its marks, so its centre is a mean and needn't be a level. Weight in a distant band can pull a mark far out, and the centre too.", "Densities of states are of both spins, and are converged to about 5%, except beside narrow peaks and in dips. Those at the Fermi level are averaged over about 0.1 eV, so beside a steep edge they take in its tail.", "The rest of the states lies in shells that aren't named, such as most elements' outer s, or in no orbital, as between the atoms. Most metals' empty p shells aren't projected on, so their neighbours' counts and shares take in part of that weight.", "The d shell of Sc is wide enough to take in part of the neighbours' states, so its weight in the filled states and at the Fermi level can be too high."], "caution": "The crystal's structure or ground state is in some doubt; see the notes after the results.", "structure": {"cell": {"a": 5.349, "c": 8.447}, "sites": [["Sc", "4f", "1/3", "2/3", 0.0642], ["Pd", "2a", 0, 0, 0], ["Al", "6h", 0.8315, 0.663, 0.25]], "relaxed_in": "r²SCAN", "starting_structure": "a calculated one from the Open Quantum Materials Database"}, "values": {"filled_shells": {"Sc 3d": {"electrons_per_atom": 1.8, "centre_eV": -1.63, "lower_mark_eV": -4.8, "upper_mark_eV": -0.2}, "Pd 4d": {"electrons_per_atom": 9.3, "centre_eV": -3.97, "lower_mark_eV": -5.2, "upper_mark_eV": -2.6}, "Al 3p": {"electrons_per_atom": 2.5, "centre_eV": -3.21, "lower_mark_eV": -7.0, "upper_mark_eV": -0.8}}, "states_at_the_fermi_level_per_eV_per_atom": 0.61, "mean_states_per_eV_per_atom_in_ranges_from_the_fermi_level": {"−1.5 to 0 eV": 0.53, "−0.3 to 0 eV": 0.55, "0 to 0.3 eV": 0.74, "0 to 1.5 eV": 0.62}, "shares_at_the_fermi_level_percent": {"Sc 3d": 64, "Al 3p": 17, "Pd 4d": 7, "the rest": 11}, "states_at_the_fermi_level_per_eV_per_atom_of_its_element": {"Sc 3d": 1.17, "Pd 4d": 0.27, "Al 3p": 0.21}}, "ground_state": {"method": "r²SCAN", "program": "our DFT code", "energy_above_hull_meV_per_atom": 0, "magnetic_order": "ferromagnetic", "kind_of_order_is_decided_in_this_method": false}, "notes_on_the_results": {"notes": ["Within 1.5 eV of the Fermi level the density of states, per eV and atom and averaged over about 0.1 eV, is highest (0.79) at +0.40 eV. Within 1.5 eV of the Fermi level it is lowest (0.40) at +1.25 eV.", "The remaining notes are on the crystal's structure and ground state.", "The magnetic order is undecided, since the lowest states are too close to rank with confidence. DFT often gives a metal weak moments that the real one lacks, so this one's may not be real."]}, "run_times": {"this_property": ["Our DFT code, r²SCAN single point with density of states (12 atoms, 320 k-points, 1,568-point k-mesh for the density of states, spin-polarised): 21 s on 16 vCPUs (Intel Xeon)."]}}